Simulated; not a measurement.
{"material": "amorphous Nb₀.₈P₀.₂O₂.₅ on 4H-SiC", "family": "amorphous insulators on GaN and silicon carbide", "design": {"channel": "4H-SiC", "host": "Nb", "guest": "P", "share": 0.2, "nitrogen": 0}, "what": "one cell of amorphous Nb₀.₈P₀.₂O₂.₅", "formula": "Nb24O75P6", "method": "Quenched from the melt with the learned potential PET-MAD, which also gave the vibrations, and relaxed with its cell in r²SCAN (our DFT code). The gap with vibrations is from one snapshot, so its difference from the gap at rest is noisy. A gap is at Γ. It passes over one filled level for every 20 anions, and up to as many empty ones that are spread over fewer than ten atoms. The number of empty levels that are passed over is 0 in r²SCAN, 0 in HSE06, and in dielectric-dependent PBE0 0 at rest and 1 in the snapshot. So those four gaps may not all end on the same level. With no empty level passed over in each, and the same filled ones, the gaps would be 3.21, 4.24, 5.01 and 4.83 eV. Our DFT code is version 0.2.0, and VASP is version 6.6.1, in our patched build r10. PET-MAD gives forces in two ways, as the gradient of its energy and by a quicker direct prediction, which needn't agree with it. This cell was quenched with the gradient, and the glasses in the method's own check against measurements with the direct forces. The optical permittivity is from r²SCAN in VASP.", "check_against_measurements": {"summary": "Barriers for holes were compared with 18 photoemission values from three groups, mostly of simple oxides on GaN. A change of insulator within one group's values was 0.63 eV off, against 1.03 eV for predicting no change, but among the metal oxides alone it was hardly better than predicting no change. Barriers for electrons failed the same check (1.6 eV off, no better than no change), and oxynitrides, the interface's own dipole and the other properties are unchecked.", "properties": {"barrier for holes": {"bar": "missed, with an error in a change of 0.63 eV, where 0.5 was allowed and predicting no change gives 1.03", "least_change_taken_as_resolved": "0.65 eV"}}, "failed": {"barrier for electrons": "an error in a change of 1.63 eV, against a bar of 0.50 and 1.60 for predicting no change"}}, "known_limit": "Against 12 measured cases on GaN and SiC, ten of this method's conduction edges were within about 0.8 eV, as often high as low. MgO's was about 3 eV too low, and that of an oxide of Al and Ti 1.5 eV too high. So a change in the barrier for electrons between insulators was no better than predicting none.", "caveats": ["By our own rule, a cell is partly crystallised if its cations' strongest Bragg peak is over half a perfect crystal's. Glassy ones have 0.15 to 0.4 of it, and some lie between.", "The hybrid's gaps of these glasses can miss those of real films by about 2 eV either way. Silica's is 9.9 eV against a measured 8.9 (Afanas'ev and Stesmans, 2000), and MgO's barriers on GaN are 2.3 eV for holes and 0.1 for electrons, against a measured 1.2 and 2.8 (Supardan and colleagues, 2019)."], "quench_ps": 13.8, "partly_crystallised": false, "density_g_cm3": 3.582, "optical_permittivity_zz": 3.991, "gap_ev": {"r2scan": 3.214, "hse06": 4.242, "dielectric_dependent_pbe0": 5.012, "dielectric_dependent_pbe0_with_vibrations": 4.937}, "cations": {"Nb": {"anions_around": 5.5, "median_bond_angstrom": 1.952}, "P": {"anions_around": 4.0, "median_bond_angstrom": 1.533}}, "largest_force_left_ev_angstrom": 0.043, "structure_from_learned_potential": {"lattice_angstrom": [[11.86, 0.0, 0.0], [0.0, 11.86, 0.0], [0.0, 0.0, 11.86]], "sites_fractional": [["Nb", 0.7406, 0.4689, 0.489], ["O", 0.2001, 0.0084, 0.0917], ["Nb", 0.2221, 0.1529, 0.1355], ["O", 0.4843, 0.8209, 0.348], ["Nb", 0.6992, 0.8648, 0.8407], ["O", 0.3603, 0.5793, 0.9472], ["O", 0.0338, 0.8413, 0.1], ["Nb", 0.2482, 0.7734, 0.6573], ["O", 0.9357, 0.8094, 0.6098], ["O", 0.1749, 0.6915, 0.97], ["P", 0.2266, 0.6801, 0.2363], ["O", 0.3175, 0.6485, 0.7285], ["O", 0.742, 0.9799, 0.2801], ["O", 0.2734, 0.6884, 0.3581], ["O", 0.361, 0.1793, 0.1919], ["O", 0.6667, 0.5116, 0.797], ["O", 0.5367, 0.8681, 0.8831], ["Nb", 0.614, 0.4878, 0.2353], ["O", 0.2423, 0.8027, 0.1947], ["O", 0.4713, 0.4655, 0.1895], ["O", 0.0137, 0.4613, 0.3645], ["Nb", 0.2146, 0.6046, 0.8483], ["O", 0.0899, 0.8959, 0.885], ["Nb", 0.4517, 0.1254, 0.3407], ["Nb", 0.1569, 0.8554, 0.0276], ["O", 0.9182, 0.6915, 0.7866], ["P", 0.5935, 0.7669, 0.3182], ["O", 0.1516, 0.8935, 0.3993], ["O", 0.3637, 0.9987, 0.3386], ["O", 0.779, 0.5879, 0.5931], ["O", 0.6293, 0.8073, 0.1973], ["O", 0.4187, 0.3554, 0.0047], ["O", 0.8895, 0.2846, 0.0546], ["O", 0.7131, 0.8856, 0.026], ["Nb", 0.0242, 0.807, 0.4826], ["O", 0.6422, 0.4089, 0.5985], ["O", 0.9674, 0.0141, 0.7167], ["P", 0.4409, 0.9328, 0.9473], ["Nb", 0.7417, 0.2665, 0.0401], ["O", 0.6533, 0.2061, 0.6763], ["O", 0.8758, 0.4687, 0.7932], ["O", 0.69, 0.9815, 0.7369], ["Nb", 0.3332, 0.3016, 0.8771], ["Nb", 0.2084, 0.1695, 0.4529], ["O", 0.3092, 0.8948, 0.7386], ["Nb", 0.3362, 0.0525, 0.7103], ["O", 0.9663, 0.6919, 0.3917], ["O", 0.3475, 0.2058, 0.7507], ["Nb", 0.9484, 0.5764, 0.2806], ["O", 0.1955, 0.4408, 0.0623], ["O", 0.0223, 0.3526, 0.9002], ["O", 0.8585, 0.8854, 0.854], ["O", 0.157, 0.3131, 0.4919], ["O", 0.5944, 0.6399, 0.3279], ["Nb", 0.6283, 0.363, 0.7556], ["O", 0.257, 0.4252, 0.8353], ["O", 0.6561, 0.5945, 0.1171], ["O", 0.1697, 0.1342, 0.3099], ["O", 0.3537, 0.2315, 0.4082], ["O", 0.1171, 0.9107, 0.6304], ["P", 0.0801, 0.0358, 0.6588], ["O", 0.9674, 0.4815, 0.137], ["O", 0.8641, 0.6867, 0.1613], ["O", 0.1686, 0.0835, 0.7395], ["Nb", 0.7843, 0.6182, 0.7531], ["Nb", 0.9872, 0.8431, 0.7715], ["O", 0.3407, 0.827, 0.5258], ["O", 0.5516, 0.1174, 0.463], ["O", 0.7014, 0.297, 0.8925], ["O", 0.0752, 0.5283, 0.81], ["O", 0.7181, 0.1094, 0.0643], ["Nb", 0.0445, 0.3726, 0.0632], ["O", 0.3096, 0.604, 0.1749], ["Nb", 0.7409, 0.7213, 0.0791], ["Nb", 0.6262, 0.0717, 0.6092], ["O", 0.1447, 0.7242, 0.5393], ["Nb", 0.6427, 0.9922, 0.141], ["O", 0.6796, 0.363, 0.1481], ["Nb", 0.0301, 0.4076, 0.523], ["O", 0.408, 0.0374, 0.8788], ["O", 0.6938, 0.7523, 0.7301], ["O", 0.0706, 0.534, 0.5752], ["P", 0.7702, 0.9265, 0.3949], ["O", 0.8941, 0.9035, 0.4021], ["O", 0.0178, 0.3528, 0.6906], ["P", 0.9971, 0.4254, 0.7945], ["O", 0.6257, 0.4206, 0.3785], ["O", 0.295, 0.072, 0.5568], ["O", 0.2417, 0.2184, 0.9828], ["O", 0.4855, 0.3574, 0.7952], ["O", 0.7487, 0.6933, 0.9259], ["O", 0.1085, 0.6346, 0.2283], ["O", 0.7318, 0.994, 0.4978], ["Nb", 0.35, 0.4875, 0.0674], ["O", 0.5041, 0.9764, 0.0574], ["O", 0.4887, 0.0223, 0.6555], ["Nb", 0.2999, 0.852, 0.3803], ["O", 0.6955, 0.8116, 0.3973], ["O", 0.0744, 0.1038, 0.5489], ["O", 0.0893, 0.2553, 0.1519], ["O", 0.5665, 0.1022, 0.2287], ["O", 0.8608, 0.3761, 0.5079], ["O", 0.3444, 0.8585, 0.9793], ["O", 0.1297, 0.731, 0.7622], ["O", 0.802, 0.5334, 0.3337]]}, "structure_after_r2scan": {"lattice_angstrom": [[11.746, -0.054, -0.354], [-0.054, 12.291, -0.017], [-0.354, -0.017, 11.62]], "sites_fractional": [["Nb", 0.7422, 0.4791, 0.4949], ["O", 0.2039, 0.0084, 0.0786], ["Nb", 0.2237, 0.1509, 0.121], ["O", 0.4879, 0.8158, 0.3487], ["Nb", 0.6981, 0.8706, 0.8414], ["O", 0.3607, 0.5787, 0.9494], ["O", 0.0398, 0.8445, 0.0988], ["Nb", 0.25, 0.7726, 0.658], ["O", 0.9381, 0.7865, 0.6077], ["O", 0.1765, 0.692, 0.9703], ["P", 0.2301, 0.6753, 0.2355], ["O", 0.3181, 0.656, 0.7379], ["O", 0.7524, 0.9824, 0.2876], ["O", 0.2795, 0.6846, 0.3608], ["O", 0.363, 0.1782, 0.1926], ["O", 0.653, 0.518, 0.7986], ["O", 0.5328, 0.8723, 0.8775], ["Nb", 0.6284, 0.4988, 0.2346], ["O", 0.2526, 0.7936, 0.1926], ["O", 0.4793, 0.4751, 0.1865], ["O", 0.0265, 0.484, 0.3743], ["Nb", 0.2081, 0.6077, 0.8482], ["O", 0.0946, 0.8853, 0.8777], ["Nb", 0.4445, 0.1216, 0.3443], ["Nb", 0.162, 0.8546, 0.0278], ["O", 0.9082, 0.686, 0.798], ["P", 0.6011, 0.7708, 0.3235], ["O", 0.1548, 0.8809, 0.3926], ["O", 0.3689, 0.9921, 0.3464], ["O", 0.7596, 0.6016, 0.594], ["O", 0.6347, 0.8124, 0.2022], ["O", 0.4184, 0.3593, 0.0014], ["O", 0.892, 0.2809, 0.0728], ["O", 0.7163, 0.8915, 0.0277], ["Nb", 0.0245, 0.8005, 0.4776], ["O", 0.6595, 0.4046, 0.603], ["O", 0.9618, 0.9912, 0.7035], ["P", 0.4397, 0.9297, 0.945], ["Nb", 0.7423, 0.2693, 0.0533], ["O", 0.6606, 0.2117, 0.6879], ["O", 0.8607, 0.4725, 0.7829], ["O", 0.6907, 0.9903, 0.746], ["Nb", 0.3308, 0.307, 0.8674], ["Nb", 0.1936, 0.1511, 0.4432], ["O", 0.3113, 0.8949, 0.7343], ["Nb", 0.3321, 0.0517, 0.7111], ["O", 0.9542, 0.7, 0.3773], ["O", 0.3343, 0.2023, 0.747], ["Nb", 0.9501, 0.5774, 0.273], ["O", 0.1932, 0.4408, 0.054], ["O", 0.0013, 0.3549, 0.8998], ["O", 0.8602, 0.877, 0.8565], ["O", 0.131, 0.2878, 0.4759], ["O", 0.6113, 0.649, 0.3346], ["Nb", 0.631, 0.3685, 0.7606], ["O", 0.2541, 0.4263, 0.8258], ["O", 0.6518, 0.6072, 0.117], ["O", 0.1653, 0.1137, 0.2947], ["O", 0.3391, 0.2157, 0.4124], ["O", 0.1166, 0.9006, 0.6188], ["P", 0.0738, 0.018, 0.6495], ["O", 0.9709, 0.4794, 0.1363], ["O", 0.8678, 0.6889, 0.1513], ["O", 0.1617, 0.0678, 0.7368], ["Nb", 0.7652, 0.6279, 0.7585], ["Nb", 0.9808, 0.8296, 0.7679], ["O", 0.3442, 0.8162, 0.5287], ["O", 0.5541, 0.132, 0.4683], ["O", 0.7049, 0.3088, 0.9032], ["O", 0.0633, 0.5288, 0.8233], ["O", 0.709, 0.1177, 0.0741], ["Nb", 0.0463, 0.373, 0.0627], ["O", 0.3048, 0.5966, 0.1751], ["Nb", 0.7366, 0.7304, 0.0799], ["Nb", 0.6277, 0.0839, 0.6172], ["O", 0.1432, 0.7147, 0.5344], ["Nb", 0.6469, 0.9953, 0.1463], ["O", 0.6852, 0.3715, 0.1537], ["Nb", 0.0533, 0.4115, 0.5261], ["O", 0.4018, 0.0339, 0.8815], ["O", 0.6882, 0.7637, 0.7237], ["O", 0.1476, 0.5049, 0.5858], ["P", 0.7741, 0.9348, 0.4093], ["O", 0.8997, 0.9137, 0.4247], ["O", 0.0128, 0.3667, 0.6894], ["P", 0.9828, 0.4322, 0.7942], ["O", 0.623, 0.4358, 0.3817], ["O", 0.2838, 0.0589, 0.5528], ["O", 0.243, 0.2197, 0.9736], ["O", 0.4845, 0.3515, 0.7865], ["O", 0.7302, 0.7006, 0.9231], ["O", 0.1067, 0.6414, 0.2239], ["O", 0.7318, 0.0034, 0.5065], ["Nb", 0.3529, 0.4866, 0.067], ["O", 0.5052, 0.971, 0.0593], ["O", 0.4874, 0.0406, 0.6608], ["Nb", 0.3048, 0.846, 0.3781], ["O", 0.7007, 0.8233, 0.4093], ["O", 0.0624, 0.0851, 0.5388], ["O", 0.1036, 0.2583, 0.148], ["O", 0.563, 0.0836, 0.2397], ["O", 0.8758, 0.4087, 0.5082], ["O", 0.3452, 0.855, 0.9753], ["O", 0.1245, 0.7229, 0.7552], ["O", 0.8033, 0.5305, 0.3154]]}, "run_times": ["r²SCAN and HSE06 on the channel's crystal in our DFT code (8 atoms): 8 s on 16 vCPUs (Intel Xeon).", "melt and quench of the insulator on the channel with PET-MAD, 10 runs (271 atoms): 1,289 to 2,453 s each on 16 vCPUs (AMD EPYC).", "r²SCAN relaxation of the stack in our DFT code, 10 runs (367 atoms): 304 to 1,024 s each on 16 vCPUs (AMD EPYC, Intel Xeon).", "melt, quench and vibrations of the glass with PET-MAD, on its energy's gradient, 6 runs (105 atoms): 2,734 to 3,630 s each on 4 vCPUs (AMD EPYC).", "r²SCAN relaxation of the glass in our DFT code, 6 runs (105 atoms): 144 to 563 s each on 16 vCPUs (AMD EPYC, Intel Xeon).", "levels of the glass in our DFT code, once with HSE06 and twice with dielectric-dependent PBE0, 6 runs (105 atoms): 278 to 946 s each on 16 vCPUs (AMD EPYC, Intel Xeon)."]}